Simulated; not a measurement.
{"film": "Ir", "face": "Ir(111)", "precursor": "Ir(acac)(CO)2", "co_reactants": ["O2", "CH3OH"], "abbreviations": {"Hacac": "acetylacetone (enol), C5H8O2", "acac": "acetylacetonate, C5H7O2"}, "about": "A calculated cycle of thermal atomic layer deposition (ALD), in growth on one face of the film itself, so it says nothing of nucleation on another material. Its values are calculated, and use a measurement only where they say so. The precursor and the process may never have been tried, and volatility wasn't calculated. * marks an adsorbed species, (g) a gas and (s) a solid. Formulas show which atoms are joined, and no multiple bonds.", "caveat": "In rev-vdW-DF2's tests of this slab with Cl, CO and an adatom, a finer k-mesh than the energies' moved an energy of adsorption by up to 0.02 eV (1.0%), a wider cell (where the site was the same) by 0.05 eV (2.3%), and more held layers by 0.06 eV (2.9%), where the percentages are of those energies' mean size.", "series": ["Thermal ALD on Ir(111) with O2 and then CH3OH, in which the metal's precursor changes", "Thermal ALD on Ir(111) from Ir(acac)(CO)2, in which the co-reactant changes", "Thermal ALD from Ir(acac)(CO)2 and O2 and then CH3OH, in which the film or its face changes"], "conditions": "Ir(acac)(CO)2 at 10 Pa for 2 s, then O2 at 100 Pa for 10 s, then CH3OH at 100 Pa for 10 s, each followed by 5 s in vacuum.", "method": {"slab": "The slab was cut from the crystal at rev-vdW-DF2's lattice (a = 3.859 Å), and is 11.1 Å thick, with its lowest 67% of atoms held.", "dft": "Plane-wave PAW DFT in our DFT code. Each adsorbed fragment and each step was calculated alone on a slab about 11 to 14 Å wide. Learned potentials proposed poses and paths, and rev-vdW-DF2 gave the structures and the adsorbates' harmonic vibrations. r²SCAN+rVV10, optB88-vdW and RPBE are single points on those. optB88-vdW is close kin to rev-vdW-DF2, so their agreement shows little. RPBE has no dispersion, and can leave a molecule unbound on those structures, which acts as a false barrier to its landing, so its kinetics means little for bulky precursors.", "network": "The steps were listed by rule: the loss of each ligand, the scissions of small fragments, chosen transfers of H and of ligands, and the ways to volatile products. A step outside that list may be faster. A metal complex or silane that any of our cycles doses is taken only in the pose in which it lands, even where a step makes it on the face. Some have a form that is lower by 0.2 to about 2 eV, so such a step can be far too slow. A larger ligand breaks down only by the one or two routes that a rough search with the learned potential PET-MAD found easiest, and takes H in one order. That choice matters: for one Ru precursor, adding other cycles' carbon fragments cut the growth 7 to 600 times, and the precursor's own deposition thousands of times.", "rates": "Harmonic transition-state theory, on the adsorbates' own modes less a saddle's lowest, with those under 50 cm⁻¹ raised to that, and ideal gases with their full entropy. There's no tunnelling, and equivalent paths count once. Diffusion and a molecule's landing in its adsorbed state are assumed to have no barrier. An atom joins or leaves a solid, with no barrier, as a bare adatom. On a flat face a lone one usually lies well above the solid, so the last ligand may leave more easily at a real step or island. A metal atom can also do so with one of the face's O, as at a kink, and in a further run with one halogen. Either can give etching, which may or may not be real. Where DFT's layers of a compound film's own elements, or of Al or Zn, gather into islands, atoms also pass straight between those and the solids, which can speed etching as well as growth, though a step's values are a lone adatom's. Other atoms first have to leave theirs.", "simulation": "Our own mean-field rate equations, with 15 sites a nm² and nothing fitted to measurements, ran from the clean face for up to 100 cycles. Residues can go on building up for thousands, so even a growth that isn't marked as still changing may later fall, or stop. By-products never return, one with a metal, Si or B but no C or H leaves no faster than its vapour pressure in that functional allows (where it isn't also a reactant, and the calculated solids and 100 Pa of O2 can make it up; RPBE's is often many powers of ten above the others', and can give false etching), and the face keeps its structure. In a cycle, residues stay on top and block the face, and a solid that their chemical potentials favour is only noted. The precursor was also run by itself, on the steps that all its cycles on this face share, and once more with its metal's carbides, nitrides, oxides and phosphides free to grow and one atomic layer of the film within reach. Any carbon of its own can also become graphite, with no barrier, in a third such run, and in no other. In those three its own O, and its N except on a nitride, are crowded as its other fragments are. No other solid has a surface of its own, so the model can miss the growth of an oxide that ends a real window. The cycles ended sooner only where they repeated exactly, or were very slow to integrate. Any others are marked as still changing if their deposit varied by over 5% plus 0.005 atoms a nm² in the last 30, unless they swing. A swing's mean can depend on the time steps. Bare foreign adatoms that are under 1e-20 a site name no solid, unless the face also holds islands of them, or bare carbon chains.", "crowding": "A fragment's binding weakens as in DFT's layers of it, or of one with the same two or more atoms other than H, and steeply beyond the densest, which a small cell can make too sharp for a large ligand. Any other, and NH3, is raised by the layer's spreading pressure times its van der Waals footprint, and if it's volatile by at most its binding. Any attraction in DFT's layers is left out, unless single atoms gather into islands. A gas with a calculated vapour pressure counts as volatile above 1e-4 Pa, a sharp switch that can itself start or stop the growth. Only this cycle's own layers lend their curves, so another cycle on this face may crowd the same fragment differently. A molecule that may lie on top of the layer takes almost no room, so one that evaporates slowly can pile up past a layer. A metal complex's saddle is raised as its reactants are, and any other by the mean of its two sides. There are no hydrogen bonds between unlike species, so NH3 and H2O are hindered too much. In 5678 of our rev-vdW-DF2 calculations of a fragment or a saddle in a layer of another, made after this rule was chosen, the mean rise was 0.52 eV, and 0.80 eV by this rule, whose mean error was 0.50 eV (77% of the rises' mean size). 40% of those layers were of O, CO, Cl or F, and 75% on pure metals. A full layer can jam, since a step's products need their whole size in it, which can give a false lack of growth. Growth can be very sensitive to those sizes: making one residue 7% smaller cut one cycle's a hundredfold, and giving fragments that differ only in H their own sizes, in place of one, moved some onsets by over 200 K, in several functionals alike. The model also assumes that H crowds only H, that bare metal atoms crowd only each other, that a co-reactant's own O, N, halogen, Si, B, Al or Zn species crowd only each other (but for O beside a halide or oxide precursor), and that all the rest crowd each other. In DFT's layers those groups do crowd each other. The assumption stands in for a real layer's defects and for reactions on top of it, so the groups' amounts can add up to more than a real face holds. One further run has a single group. Where a layer was calculated in two cells, and its lone fragment binds more strongly in the wider one than in the narrower, that gain is left out, as is any smaller repulsion."}, "checks_against_measurements": ["This model missed our pass mark against published processes (70% of each outcome right, and temperatures within 50 K, better than guessing their median and 75% in order). So did an earlier version, whose cases guided its changes. It ran at its own doses, on flat faces, and is fitted to no case, but wasn't built blind to any. Growth counted, self-limited or not, at any temperature that the paper tried, unless one foreign solid stayed favoured. The figures are rev-vdW-DF2's. Its new cases are too few for a pass. Of 6 processes that grew the metal, it grew it in 3, but all of those are just old cases with one more dose. In 6 that grew an oxide or a nitride, it grew no metal, but nothing else either. For 7 precursors, its temperatures of decomposition were a mean 219 K from the published ones (42% of the absolute temperature; +162 K with its sign), or 120 K (23%; +40 K) if their carbon can become graphite, against 85 K for guessing their median. Many of the published ones are only upper bounds, and one is disputed. On the old cases, which are no test of the changes, it grew the metal in 19 of the 24 that did (RPBE in 4, and rev-vdW-DF2 in 2 if every adsorbate crowds every other), and wrongly in 3 of the 11 that didn't. It was off by 78 K (16%; +58 K) in 18 lowest reported temperatures of growth, against 47 K for guessing, and by 267 K (50%; +255 K) in 8 of decomposition, or 126 K (24%; +37 K) with graphite, against 86 K. Temperatures outside 50 to 650 °C count as those ends, and without graphite 9 of the 15 precursors didn't decompose below 650 °C. Most of the processes that grew the metal burn the ligands of Ru, Rh or Ir, and none confirms the model's growth from a chloride, or of a silicide or an aluminide.", "Against the tabulated enthalpies of 26 whole reactions of 12 precursors (halides, carbonyls and RuO₄), for each molecule of precursor, the mean absolute error was 1.57 eV (47% of the mean size) in rev-vdW-DF2, 1.59 (47%) in r²SCAN+rVV10, 1.94 (57%) in optB88-vdW and 1.76 (52%) in RPBE. Every one was too far uphill in every method, so the methods' spread doesn't show this error. VASP repeated three of them in all but RPBE, and was a further 0.05 to 0.36 eV uphill (2% to 13% of the error). In rev-vdW-DF2, 93 differences between them of over 0.3 eV (5.1 on average) were 15% off, and 95% had the right sign. So rev-vdW-DF2 missed our pass mark (0.5 eV and 15%). For 3 that burn two precursors' ligands, the mean absolute error was 5.53 eV (8.9% of the mean size) in rev-vdW-DF2, 4.46 (7.1%) in r²SCAN+rVV10, 5.67 (9.1%) in optB88-vdW and 4.88 (7.8%) in RPBE. So rev-vdW-DF2 missed our pass mark (the same).", "Against 15 barriers of small molecules on Ru, Rh, Ir and NiAl, derived from measurements (three are those of functionals that match molecular beams, one of them RPBE), the mean absolute error was 0.41 eV (46% of the mean size) in rev-vdW-DF2, 0.50 (55%) in r²SCAN+rVV10, 0.35 (39%) in optB88-vdW and 0.16 (18%) in RPBE. On average rev-vdW-DF2 put the 7 from the gas 0.56 eV (77%) too low, the 5 splittings on the surface 0.29 eV (31%) too low and the 3 recombinations 0.28 eV (22%) too high. In rev-vdW-DF2, 29 differences between them of over 0.2 eV (0.87 on average) were 58% off, and 86% had the right sign. So rev-vdW-DF2 missed our pass mark (0.2 eV and 25%, with differences under 50% off and 85% right in sign). RPBE met it. Trends between faces are barely tested. No measured case had a halogen, a precursor or a large ligand, or was on Mo or a silicide.", "Against 9 binding energies of H, O and small molecules on Ru, Rh and Ir, derived from measurements, the mean absolute error was 0.33 eV (29% of the mean size) in rev-vdW-DF2, 0.49 (43%) in r²SCAN+rVV10, 0.33 (29%) in optB88-vdW and 0.29 (25%) in RPBE. In rev-vdW-DF2, all of them were too strong. RPBE's error is mostly that of NH₃ and two alkanes, which it binds too weakly or not at all. In rev-vdW-DF2, 7 differences between them of over 0.2 eV (0.61 on average) were 25% off, and 100% had the right sign. So rev-vdW-DF2 missed our pass mark (0.2 eV and 25%, with differences under 50% off and 85% right in sign). Trends between faces are barely tested. No measured case had a halogen, a precursor or a large ligand, or was on Mo or a compound."], "this_network": {"fragments": 61, "steps": {"with a saddle": 120, "with an estimated top": 3, "left out for want of a value": 1}, "layers": 11, "left_out": ["CH3CH* + O* → CH3C* + OH*"]}, "how_steps_are_given": "Each functional's list is the reaction energy and the barrier (electronic, in eV), and log10 of the rate constant per second at 200, 300 and 400 °C. All are for the bare face, and count from reactants that lie apart, so crowding changes them. A rate is the constant times each reactant's coverage, and a landing's is for one site at its dose's pressure. The bonds and the prefactor are rev-vdW-DF2's, and the prefactor goes with the electronic barrier at 300 °C. The lists of fastest steps rank only scissions, chosen transfers and desorption, and not additions or most other reverse steps, which may be faster.", "cycle": {"simulation": "rev-vdW-DF2's at 250 °C", "outcome": "self-limited growth", "its last cycle's balance for each Ir atom, to two figures, without traces but with side reactions, which an endless supply of gas can make huge": "Ir(acac)(CO)2(g) + 18 CH3OH(g) + 6.3 O2(g) → Ir(s) + 6.2 CO2(g) + 1.5 HCHO(g) + 18 CO(g) + 35 H2(g) + 3.5 H2O(g)", "route": "One closed route along that cycle's net flows, for one unit of Ir. Others run beside it, so its net reaction needn't be the balance. On balance this route takes up no CH3OH.", "net": {"reaction": "Ir(acac)(CO)2(g) + 9/2 O2(g) → Ir(s) + 6 CO2(g) + CO(g) + 7/2 H2(g)", "electronic energy, and free energy at 200, 300 and 400 °C with each gas at 1 bar, in eV": {"rev-vdW-DF2": [-16.91, -20.35, -20.94, -21.53], "r²SCAN+rVV10": [-16.34, -19.78, -20.37, -20.96], "optB88-vdW": [-16.91, -20.35, -20.94, -21.54], "RPBE": [-16.79, -20.23, -20.81, -21.41]}, "agreement": "The functionals agree on the sign at 300 °C, where they differ by up to 0.57 eV, or 3% of its mean size.", "by_other_methods": {"about": "Enthalpy at 298 K, partly from measurement. The gases and the solid's free atoms are in each method, in Gaussians, with rev-vdW-DF2's vibrations. The atoms condense by their elements' measured enthalpies of sublimation (CRC Handbook, 2000), and a compound forms from its elements in rev-vdW-DF2. It has no spin–orbit coupling, whose lowering of a heavy atom would put deposition further downhill. No rate or simulation uses it. Against the tabulated enthalpies of 12 reductions of gaseous halides and oxides by H₂, the mean absolute error was 0.46 eV (20% of the mean size) in ωB97M-V, 0.55 (23%) in ωB97M(2) and 0.35 (15%) in CCSD(T). So ωB97M-V missed our pass mark (0.5 eV and 15%). On the 26 reactions by which the slabs' methods were checked, the mean absolute error was 0.72 eV (21% of the mean size) in ωB97M-V, 0.85 (25%) in ωB97M(2) and 0.32 (9.4%) in CCSD(T). On the 3 that burn ligands, the mean absolute error was 1.68 eV (2.7% of the mean size) in ωB97M-V, 1.68 (2.7%) in ωB97M(2) and 0.32 (2.1%) in CCSD(T) (on the 1 that gave a value). No scored case had Rh or Ir.", "enthalpy_at_25_°C_eV": {"CCSD(T)": -18.37, "ωB97M-V": -18.25, "ωB97M(2)": -17.75}}}, "doses": [{"dose": "Ir(acac)(CO)2", "sum": "Ir(acac)(CO)2(g) → Ir(s) + 3 CCO* + CO(g) + 7/2 H2(g)", "steps": [{"step": "Ir(acac)(CO)2(g) → Ir(acac)(CO)2*", "rev-vdW-DF2": [-2.99, 0.0, 3.6, 3.6, 3.6], "r²SCAN+rVV10": [-3.57, 0.0, 3.6, 3.6, 3.6], "optB88-vdW": [-3.0, 0.0, 3.6, 3.6, 3.6], "RPBE": [-0.96, 0.0, 3.6, 3.6, 3.6]}, {"step": "Ir(acac)(CO)2* → Ir(acac)(CO)* + CO*", "rev-vdW-DF2": [-0.07, 0.42, 7.6, 8.3, 8.8], "r²SCAN+rVV10": [-0.07, 0.35, 8.3, 8.9, 9.4], "optB88-vdW": [-0.08, 0.45, 7.3, 8.1, 8.6], "RPBE": [-0.33, 0.79, 3.7, 5.1, 6.1], "bonds_at_the_saddle": "Ir–C 2.91 Å", "log10_prefactor": 12.0}, {"step": "Ir(acac)(CO)* → Ir(CO)* + acac*", "rev-vdW-DF2": [0.37, 0.75, 4.7, 6.1, 7.0], "r²SCAN+rVV10": [0.31, 0.64, 6.0, 7.1, 7.8], "optB88-vdW": [0.47, 0.78, 4.4, 5.8, 6.8], "RPBE": [0.86, 1.25, -0.5, 1.7, 3.3], "bonds_at_the_saddle": "Ir–O 2.97 Å", "log10_prefactor": 12.7}, {"step": "acac* → CH3C(CH)O* + CH3CO*", "rev-vdW-DF2": [-0.71, 0.39, 9.1, 9.8, 10.3], "r²SCAN+rVV10": [-0.8, 0.41, 9.0, 9.7, 10.2], "optB88-vdW": [-0.7, 0.37, 9.3, 10.0, 10.4], "RPBE": [-0.94, 0.36, 9.5, 10.1, 10.6], "bonds_at_the_saddle": "C–C 2.10 Å", "log10_prefactor": 13.2}, {"step": "CH3C(CH)O* → CH3CO* + CH*", "rev-vdW-DF2": [-0.5, 0.61, 6.7, 7.7, 8.4], "r²SCAN+rVV10": [-0.59, 0.6, 6.7, 7.8, 8.5], "optB88-vdW": [-0.45, 0.69, 5.8, 7.0, 7.8], "RPBE": [-0.42, 0.76, 5.1, 6.4, 7.3], "bonds_at_the_saddle": "C–C 1.77 Å", "log10_prefactor": 13.1}, {"step": "CH3CO* → CH2CO* + H*", "times": "2", "rev-vdW-DF2": [0.23, 0.95, 3.2, 4.7, 5.8], "r²SCAN+rVV10": [0.11, 0.88, 3.9, 5.4, 6.4], "optB88-vdW": [0.33, 1.08, 1.8, 3.5, 4.8], "RPBE": [0.49, 1.19, 0.6, 2.6, 4.0], "bonds_at_the_saddle": "C–H 1.48 Å", "log10_prefactor": 13.1}, {"step": "CH2CO* → CHCO* + H*", "times": "2", "rev-vdW-DF2": [-0.23, 0.38, 10.8, 11.3, 11.7], "r²SCAN+rVV10": [-0.17, 0.45, 10.1, 10.7, 11.2], "optB88-vdW": [-0.22, 0.42, 10.3, 10.9, 11.4], "RPBE": [-0.35, 0.26, 12.1, 12.4, 12.6], "bonds_at_the_saddle": "C–H 1.43 Å", "log10_prefactor": 14.7}, {"step": "CHCO* → CO* + CH*", "times": "2", "rev-vdW-DF2": [-1.31, 0.41, 9.4, 10.1, 10.6], "r²SCAN+rVV10": [-1.49, 0.37, 9.9, 10.5, 10.9], "optB88-vdW": [-1.3, 0.44, 9.2, 9.9, 10.4], "RPBE": [-1.37, 0.39, 9.6, 10.3, 10.8], "bonds_at_the_saddle": "C–C 1.66 Å", "log10_prefactor": 13.7}, {"step": "Ir(CO)* → Ir* + CO*", "rev-vdW-DF2": [0.11, 0.48, 7.4, 8.2, 8.8], "r²SCAN+rVV10": [0.08, 0.45, 7.6, 8.4, 9.0], "optB88-vdW": [0.12, 0.52, 6.9, 7.9, 8.5], "RPBE": [0.26, 0.73, 4.7, 6.0, 7.0], "bonds_at_the_saddle": "Ir–C 2.27 Å", "log10_prefactor": 12.4}, {"step": "CO* → CO(g)", "rev-vdW-DF2": [2.18, 2.18, -6.5, -2.7, 0.0], "r²SCAN+rVV10": [2.43, 2.43, -9.2, -4.8, -1.8], "optB88-vdW": [2.13, 2.13, -6.0, -2.3, 0.4], "RPBE": [1.8, 1.8, -2.5, 0.7, 2.9], "log10_prefactor": 16.5}, {"step": "CH* → C* + H*", "times": "3", "rev-vdW-DF2": [0.47, 1.1, 2.6, 4.5, 5.8], "r²SCAN+rVV10": [0.37, 1.05, 3.2, 4.9, 6.2], "optB88-vdW": [0.5, 1.17, 1.9, 3.9, 5.3], "RPBE": [0.54, 1.17, 1.9, 3.9, 5.3], "bonds_at_the_saddle": "C–H 1.53 Å", "log10_prefactor": 14.2}, {"step": "CO* + C* → CCO*", "times": "3", "rev-vdW-DF2": [0.76, 1.26, -0.4, 1.9, 3.5], "r²SCAN+rVV10": [0.99, 1.38, -1.8, 0.8, 2.6], "optB88-vdW": [0.74, 1.28, -0.7, 1.7, 3.3], "RPBE": [0.71, 1.26, -0.4, 1.9, 3.5], "bonds_at_the_saddle": "C–C 1.85 Å", "log10_prefactor": 12.9}, {"step": "2 H* → H2*", "times": "7/2", "rev-vdW-DF2": [0.96, 1.01, 4.0, 6.0, 7.3], "r²SCAN+rVV10": [1.18, 1.19, 2.2, 4.4, 6.0], "optB88-vdW": [0.88, 0.95, 4.7, 6.5, 7.8], "RPBE": [0.77, 0.93, 4.9, 6.7, 7.9], "bonds_at_the_saddle": "H–H 0.76 Å", "log10_prefactor": 14.9}, {"step": "H2* → H2(g)", "times": "7/2", "rev-vdW-DF2": [0.05, 0.05, 11.1, 11.0, 11.0], "r²SCAN+rVV10": [0.06, 0.06, 11.0, 10.9, 10.9], "optB88-vdW": [0.06, 0.06, 11.0, 10.9, 10.9], "RPBE": [-0.02, 0.0, 11.8, 11.6, 11.5], "log10_prefactor": 11.4}, {"step": "Ir* → Ir(s)", "reaction_energy_eV": {"rev-vdW-DF2": -1.83, "r²SCAN+rVV10": -1.93, "optB88-vdW": -1.73, "RPBE": -1.72}}]}, {"dose": "O2", "sum": "3 CCO* + 9/2 O2(g) → 6 CO2(g)", "steps": [{"step": "CCO* → CO* + C*", "times": "3", "rev-vdW-DF2": [-0.76, 0.49, 7.7, 8.6, 9.2], "r²SCAN+rVV10": [-0.99, 0.39, 8.8, 9.5, 9.9], "optB88-vdW": [-0.74, 0.54, 7.2, 8.1, 8.8], "RPBE": [-0.71, 0.55, 7.1, 8.1, 8.7], "bonds_at_the_saddle": "C–C 1.85 Å", "log10_prefactor": 12.9}, {"step": "O2(g) → O2*", "times": "9/2", "rev-vdW-DF2": [-1.59, 0.0, 5.2, 5.1, 5.1], "r²SCAN+rVV10": [-1.55, 0.0, 5.2, 5.1, 5.1], "optB88-vdW": [-1.61, 0.0, 5.2, 5.1, 5.1], "RPBE": [-0.87, 0.0, 5.2, 5.1, 5.1]}, {"step": "O2* → 2 O*", "times": "9/2", "rev-vdW-DF2": [-2.37, 0.13, 11.9, 12.1, 12.3], "r²SCAN+rVV10": [-2.57, 0.22, 10.9, 11.3, 11.6], "optB88-vdW": [-2.37, 0.1, 12.2, 12.4, 12.5], "RPBE": [-2.16, 0.13, 11.8, 12.1, 12.2], "bonds_at_the_saddle": "O–O 1.68 Å", "log10_prefactor": 13.2}, {"step": "C* + O* → CO*", "times": "3", "rev-vdW-DF2": [-1.25, 1.87, -6.5, -3.0, -0.6], "r²SCAN+rVV10": [-1.18, 2.06, -8.5, -4.7, -2.0], "optB88-vdW": [-1.36, 1.87, -6.5, -3.0, -0.6], "RPBE": [-1.66, 1.83, -6.0, -2.6, -0.3], "bonds_at_the_saddle": "C–O 1.82 Å", "log10_prefactor": 13.4}, {"step": "CO* + O* → CO2*", "times": "6", "rev-vdW-DF2": [0.8, 1.28, -0.9, 1.5, 3.2], "r²SCAN+rVV10": [0.99, 1.42, -2.3, 0.4, 2.2], "optB88-vdW": [0.75, 1.3, -1.0, 1.4, 3.0], "RPBE": [0.36, 1.35, -1.5, 1.0, 2.7], "bonds_at_the_saddle": "O–C 1.76 Å", "log10_prefactor": 12.8}, {"step": "CO2* → CO2(g)", "times": "6", "rev-vdW-DF2": [0.17, 0.17, 12.3, 12.5, 12.6], "r²SCAN+rVV10": [0.26, 0.26, 11.4, 11.7, 11.9], "optB88-vdW": [0.22, 0.22, 11.8, 12.0, 12.2], "RPBE": [-0.1, 0.0, 13.0, 13.1, 13.1], "log10_prefactor": 14.0}]}]}, "competing_reactions": {"fastest_steps_of_each_reactant_and_ligand": {"Ir(acac)(CO)2*": [{"step": "Ir(acac)(CO)2* → Ir(acac)(CO)* + CO*", "values": "as above"}, {"step": "Ir(acac)(CO)2* → Ir(CH3C(O)CC(CH3)O)(CO)2* + H*", "rev-vdW-DF2": [-0.22, 1.02, 3.0, 4.6, 5.7], "r²SCAN+rVV10": [-0.32, 0.99, 3.4, 4.9, 6.0], "optB88-vdW": [-0.03, 1.22, 0.9, 2.8, 4.2], "RPBE": [0.31, 1.53, -2.5, 0.1, 1.9], "bonds_at_the_saddle": "C–H 1.48 Å", "log10_prefactor": 13.6}, {"step": "Ir(acac)(CO)2* → Ir(CO)2* + acac*", "note": "Its top is the highest of several saddles.", "rev-vdW-DF2": [0.35, 1.16, 0.5, 2.6, 4.1], "r²SCAN+rVV10": [0.35, 1.17, 0.5, 2.6, 4.0], "optB88-vdW": [0.43, 1.21, 0.0, 2.2, 3.7], "RPBE": [0.48, 1.47, -2.7, -0.1, 1.8], "bonds_at_the_saddle": "Ir–O 2.51 Å", "log10_prefactor": 12.8}, {"step": "Ir(acac)(CO)2* → Ir(acac)(CO)2(g)", "rev-vdW-DF2": [2.99, 2.99, -12.9, -7.4, -3.6], "r²SCAN+rVV10": [3.57, 3.57, -19.0, -12.5, -7.9], "optB88-vdW": [3.0, 3.0, -13.0, -7.5, -3.7], "RPBE": [0.96, 0.96, 8.7, 10.4, 11.5], "log10_prefactor": 18.9}], "O2*": [{"step": "O2* → 2 O*", "values": "as above"}, {"step": "O2* → O2(g)", "rev-vdW-DF2": [1.59, 1.59, 0.3, 3.2, 5.1], "r²SCAN+rVV10": [1.55, 1.55, 0.8, 3.6, 5.5], "optB88-vdW": [1.61, 1.61, 0.2, 3.0, 5.0], "RPBE": [0.87, 0.87, 8.0, 9.5, 10.5], "log10_prefactor": 17.2}], "CH3OH*": [{"step": "CH3OH* → CH3OH(g)", "rev-vdW-DF2": [0.71, 0.71, 9.6, 10.7, 11.4], "r²SCAN+rVV10": [0.9, 0.9, 7.5, 9.0, 10.0], "optB88-vdW": [0.73, 0.73, 9.4, 10.5, 11.3], "RPBE": [0.04, 0.04, 13.0, 13.1, 13.1], "log10_prefactor": 16.9}, {"step": "acac* + CH3OH* → Hacac* + CH3O*", "rev-vdW-DF2": [0.27, 0.27, 9.8, 10.4, 10.8], "r²SCAN+rVV10": [0.21, 0.21, 10.3, 10.8, 11.2], "optB88-vdW": [0.29, 0.29, 9.6, 10.2, 10.6], "RPBE": [0.51, 0.51, 7.2, 8.2, 9.0], "bonds_at_the_saddle": "O–H 1.30 Å, O–H 1.16 Å", "log10_prefactor": 12.7}, {"step": "CH3OH* → CH2OH* + H*", "rev-vdW-DF2": [-0.22, 0.72, 6.8, 7.9, 8.7], "r²SCAN+rVV10": [-0.32, 0.75, 6.5, 7.7, 8.5], "optB88-vdW": [-0.16, 0.81, 5.9, 7.1, 8.1], "RPBE": [-0.01, 0.75, 6.5, 7.7, 8.5], "bonds_at_the_saddle": "C–H 1.53 Å", "log10_prefactor": 14.3}], "acac*": [{"step": "acac* + CH3OH* → Hacac* + CH3O*", "values": "as above"}, {"step": "acac* → CH3C(O)CC(CH3)O* + H*", "rev-vdW-DF2": [-0.39, 0.5, 9.4, 10.2, 10.7], "r²SCAN+rVV10": [-0.48, 0.52, 9.2, 10.0, 10.5], "optB88-vdW": [-0.36, 0.51, 9.2, 10.0, 10.6], "RPBE": [-0.46, 0.32, 11.2, 11.7, 12.0], "bonds_at_the_saddle": "C–H 1.48 Å", "log10_prefactor": 14.5}, {"step": "acac* → CH3C(CH)O* + CH3CO*", "values": "as above"}], "CO*": [{"step": "CO* → CO(g)", "values": "as above"}, {"step": "CO* → C* + O*", "rev-vdW-DF2": [1.25, 3.12, -20.5, -14.8, -10.8], "r²SCAN+rVV10": [1.18, 3.24, -21.8, -15.9, -11.8], "optB88-vdW": [1.36, 3.23, -21.7, -15.8, -11.7], "RPBE": [1.66, 3.49, -24.5, -18.1, -13.6], "bonds_at_the_saddle": "C–O 1.82 Å", "log10_prefactor": 12.6}]}, "the_precursor_alone": {"about": "One dose and purge of the precursor on the clean face at 400 °C, in rev-vdW-DF2's simulation.", "gases_given_off_less_taken_up_per_nm2": {"CO(g)": 46, "H2(g)": 26, "C2H2(g)": 14, "Ir(acac)(CO)2(g)": -12, "CH2CO(g)": 0.66}, "left_on_each_nm2": {"C*": 3.1, "CH*": 1.4, "C2*": 0.85, "CHC*": 0.3}, "one_of_its_routes": "Ir(acac)(CO)2(g) → Ir(s) + 3/2 C2H2(g) + 4 CO(g) + 2 H2(g)", "steps": [{"step": "Ir(acac)(CO)2(g) → Ir(acac)(CO)2*", "values": "as above"}, {"step": "Ir(acac)(CO)2* → Ir(acac)(CO)* + CO*", "values": "as above"}, {"step": "Ir(acac)(CO)* → Ir(acac)* + CO*", "rev-vdW-DF2": [-0.04, 0.33, 8.7, 9.2, 9.6], "r²SCAN+rVV10": [-0.18, 0.22, 9.8, 10.1, 10.4], "optB88-vdW": [0.06, 0.34, 8.5, 9.1, 9.5], "RPBE": [0.39, 0.83, 3.3, 4.8, 5.9], "bonds_at_the_saddle": "Ir–C 2.63 Å", "log10_prefactor": 12.1}, {"step": "Ir(acac)* → Ir(CH3C(O)CC(CH3)O)* + H*", "rev-vdW-DF2": [-0.18, 0.9, 5.1, 6.5, 7.6], "r²SCAN+rVV10": [-0.25, 0.91, 4.9, 6.4, 7.5], "optB88-vdW": [-0.1, 0.95, 4.4, 6.0, 7.2], "RPBE": [0.08, 1.09, 3.0, 4.9, 6.1], "bonds_at_the_saddle": "C–H 1.50 Å", "log10_prefactor": 14.4}, {"step": "Ir(CH3C(O)CC(CH3)O)* → Ir* + CH3C(O)CC(CH3)O*", "rev-vdW-DF2": [0.32, 0.93, 3.7, 5.5, 6.7], "r²SCAN+rVV10": [0.33, 0.97, 3.3, 5.1, 6.4], "optB88-vdW": [0.27, 0.83, 4.8, 6.3, 7.4], "RPBE": [0.18, 0.78, 5.3, 6.7, 7.8], "bonds_at_the_saddle": "Ir–O 2.68 Å", "log10_prefactor": 13.6}, {"step": "CH3C(O)CC(CH3)O* → CH3C(C)O* + CH3CO*", "rev-vdW-DF2": [-0.19, 0.73, 5.0, 6.3, 7.1], "r²SCAN+rVV10": [-0.17, 0.74, 4.9, 6.2, 7.1], "optB88-vdW": [-0.17, 0.83, 4.0, 5.4, 6.4], "RPBE": [-0.48, 0.88, 3.5, 5.0, 6.0], "bonds_at_the_saddle": "C–C 1.90 Å", "log10_prefactor": 12.7}, {"step": "CH3C(C)O* → CH3CO* + C*", "rev-vdW-DF2": [-0.16, 0.63, 5.1, 6.3, 7.0], "r²SCAN+rVV10": [-0.36, 0.52, 6.3, 7.2, 7.8], "optB88-vdW": [-0.11, 0.71, 4.3, 5.6, 6.5], "RPBE": [0.12, 0.95, 1.7, 3.4, 4.6], "bonds_at_the_saddle": "C–C 1.96 Å", "log10_prefactor": 11.8}, {"step": "CH3CO* → CH2CO* + H*", "times": "2", "values": "as above"}, {"step": "CH2CO* → CHCO* + H*", "times": "2", "values": "as above"}, {"step": "CHCO* → CO* + CH*", "times": "2", "values": "as above"}, {"step": "CO* → CO(g)", "times": "4", "values": "as above"}, {"step": "C* + H* → CH*", "rev-vdW-DF2": [-0.47, 0.63, 6.5, 7.6, 8.4], "r²SCAN+rVV10": [-0.37, 0.68, 6.0, 7.2, 8.1], "optB88-vdW": [-0.5, 0.66, 6.2, 7.3, 8.2], "RPBE": [-0.54, 0.62, 6.6, 7.7, 8.5], "bonds_at_the_saddle": "C–H 1.53 Å", "log10_prefactor": 13.2}, {"step": "2 CH* → C2H2*", "times": "3/2", "rev-vdW-DF2": [0.63, 1.26, -0.6, 1.8, 3.5], "r²SCAN+rVV10": [0.71, 1.31, -1.2, 1.3, 3.0], "optB88-vdW": [0.56, 1.23, -0.3, 2.0, 3.6], "RPBE": [0.58, 1.23, -0.3, 2.0, 3.6], "bonds_at_the_saddle": "C–C 2.33 Å", "log10_prefactor": 12.9}, {"step": "C2H2* → C2H2(g)", "times": "3/2", "rev-vdW-DF2": [3.06, 3.06, -14.7, -9.2, -5.3], "r²SCAN+rVV10": [3.38, 3.38, -18.1, -12.0, -7.7], "optB88-vdW": [2.89, 2.89, -13.0, -7.7, -4.0], "RPBE": [2.31, 2.31, -6.8, -2.6, 0.3], "log10_prefactor": 17.7}, {"step": "2 H* → H2*", "times": "2", "values": "as above"}, {"step": "H2* → H2(g)", "times": "2", "values": "as above"}, {"step": "Ir* → Ir(s)", "values": "as above"}]}, "by_thermodynamics": {"about": "Each reactant's most favourable overall reaction by itself or with the film, whatever its rate, among the calculated solids and this network's gases, by rev-vdW-DF2's free energy at 300 °C.", "Ir(acac)(CO)2": {"reaction": "Ir(acac)(CO)2(g) → Ir(s) + 13/4 C(s) + 2 CO2(g) + 7/4 CH4(g)", "electronic energy, and free energy at 200, 300 and 400 °C with each gas at 1 bar, in eV": {"rev-vdW-DF2": [-2.57, -4.21, -4.52, -4.82], "r²SCAN+rVV10": [-2.59, -4.23, -4.54, -4.84], "optB88-vdW": [-2.44, -4.08, -4.39, -4.69], "RPBE": [-2.17, -3.81, -4.12, -4.43]}, "agreement": "The functionals agree on the sign at 300 °C, where they differ by up to 0.42 eV, or 10% of its mean size."}, "O2": {"reaction": "Ir(s) + O2(g) → IrO2(s)", "electronic energy, and free energy at 200, 300 and 400 °C with each gas at 1 bar, in eV": {"rev-vdW-DF2": [-2.81, -1.81, -1.61, -1.41], "r²SCAN+rVV10": [-2.98, -1.98, -1.78, -1.58], "optB88-vdW": [-3.06, -2.06, -1.87, -1.67], "RPBE": [-1.8, -0.8, -0.61, -0.41]}, "agreement": "The functionals agree on the sign at 300 °C, where they differ by up to 1.26 eV, or 86% of its mean size."}, "CH3OH": {"reaction": "CH3OH(g) → 1/4 CO2(g) + 3/4 CH4(g) + 1/2 H2O(g)", "electronic energy, and free energy at 200, 300 and 400 °C with each gas at 1 bar, in eV": {"rev-vdW-DF2": [-0.68, -0.99, -1.04, -1.09], "r²SCAN+rVV10": [-0.7, -1.01, -1.06, -1.11], "optB88-vdW": [-0.68, -0.99, -1.04, -1.1], "RPBE": [-0.78, -1.09, -1.15, -1.2]}, "agreement": "The functionals agree on the sign at 300 °C, where they differ by up to 0.11 eV, or 10% of its mean size."}}, "decomposition_in_the_gas": {"method": "Single points in Gaussian bases in our DFT code, on PBE0-D3(BJ) structures, for the single steps that a search with the learned potential OrbMol-v2 found likeliest. Saddles have transition-state theory's rates, and bonds that break without one a ceiling, from rejoining at every collision. The rates are for 10 Pa of the vapour in 100 Pa of N2, and are forward ones alone, so less is lost where the products rejoin. Surfaces, chains and routes of several steps aren't counted, and can be far faster. Against 5 measured rates of silanes' and aluminium alkyls' eliminations at high pressure, the rates were off by a mean factor of 18.1 in ωB97M-V, 19.8 in PBE0-D3(BJ) and 86.0 in r²SCAN-D4. As free-energy barriers, in ωB97M-V, 8 differences between them of over 0.2 eV (0.68 on average) were 29% off, and 100% had the right sign. So ωB97M-V missed our pass mark (tenfold, with differences under 50% off and 85% right in sign). No transition metal's rate was checked, nor the slowing at low pressure. These rates aren't in the simulation.", "Ir(acac)(CO)2": {"fastest_at_400_°C": "Ir(acac)(CO)2 → Ir(acac)(CO) + CO", "log10 of a ceiling on the calculated channels' forward rate per second at 200, 300 and 400 °C": {"ωB97M-V": [-11.7, -6.4, -2.7], "PBE0-D3(BJ)": [-14.8, -9.0, -5.0], "r²SCAN-D4": [-15.8, -9.8, -5.7], "ωB97M(2)": [-13.8, -8.1, -4.2], "CCSD(T)": [-12.9, -7.4, -3.6]}}, "O2": {"fastest_at_400_°C": "O2 → 2 O", "log10 of a ceiling on the calculated channels' forward rate per second at 200, 300 and 400 °C": {"ωB97M-V": [-48.3, -38.7, -32.0], "PBE0-D3(BJ)": [-49.1, -39.4, -32.5], "r²SCAN-D4": [-51.4, -41.2, -34.1], "ωB97M(2)": [-47.9, -38.4, -31.7], "CCSD(T)": [-45.8, -36.6, -30.2]}}, "CH3OH": {"fastest_at_400_°C": "CH3OH → CH3 + OH", "log10 of a ceiling on the calculated channels' forward rate per second at 200, 300 and 400 °C": {"ωB97M-V": [-27.2, -20.1, -15.0], "PBE0-D3(BJ)": [-26.3, -19.3, -14.4], "r²SCAN-D4": [-24.5, -17.9, -13.2], "ωB97M(2)": [-27.5, -20.3, -15.2], "CCSD(T)": [-26.8, -19.7, -14.8]}}}}, "simulated_growth": {"about": "Simulated every 25 °C. Growth is the metal's atoms a nm² in the last cycle, and counts from 0.15. It's unlimited, as in chemical vapour deposition, if it's over 30 or if a dose of the precursor by itself still deposits over a quarter as much after 200 to 1,900 s of it, on the shared steps, which lack any traps or routes that this cycle's add. That deposit may then still be changing, by tenfold or more. What one reactant deposits otherwise is named at about that share, and etching is a net loss of the metal. Such rates assume an endless supply of gas. Self-limited growth needn't be saturated, since the cycle may clear the residues that stop a reactant by itself. A window is where growth is self-limited, the metal's share of the deposit is within 9 at.% of the film's, the precursor doesn't go on depositing with its residues, and no foreign solid is named. One is named only if it's favoured at the end of every dose (in unlimited growth, of the precursor's), among the elements and the incomplete set of compounds, nearly all binary, that were calculated. The face also has to hold over one atom a nm² of each of its foreign elements, even if only in whole ligands, so a solid may be favoured within a window too. Of several, the one that gains most for each of its atoms is named, though another may be more stable. All four functionals put every checked deposition from a halide, a carbonyl or RuO4 too far uphill, by about half of its enthalpy's mean size, so a lack of growth, or etching, may be false even where they agree.", "doubt": "The precursor's carbon has no sink in the model's main runs, so any that stays shuts the face, and limits the growth by assumption. A lack of deposition by the precursor alone, or a window's upper end, is therefore no sign that it's stable. In the other limit, if its carbon can also become graphite with no barrier, which may be too easy, the precursor alone first goes on depositing at 175 °C in rev-vdW-DF2. Only bare C atoms and chains become graphite, so any other fragments can jam the face, and delay that by over 100 K. IrO2 or IrO3 leaves as fast as its vapour pressure in the model allows at 325 to 650 °C in rev-vdW-DF2; 500 to 650 °C in r²SCAN+rVV10; 325 to 650 °C in optB88-vdW. That rate is an upper bound, and the pressure can be several powers of ten off, so any etching, onset or end of growth there is unsure. Up to 400 °C the film is etched as IrO3 in only some functionals (50 to 400 °C in RPBE), so that may be their error. At 50 °C that gas's vapour pressure is about 1e-21 Pa in rev-vdW-DF2, 1e-30 Pa in r²SCAN+rVV10, 1e-22 Pa in optB88-vdW and 1e2 Pa in RPBE. Whether rev-vdW-DF2 has a window rests on which adsorbates are assumed to crowd each other.", "rev-vdW-DF2": {"°C": [100, 150, 200, 250, 300, 350, 400], "Ir in a cycle": [0, 0.23, 1.1, 3.2, 1.9, 2.0, 2.4], "Ir from the precursor alone, with no sink for its carbon": [0, 0.015, 0, 0.018, 0.36, 2.4, 8.9], "Ir from the precursor alone, if its residues can form solids, and its carbon graphite, with no barrier": [0, 0.11, 1.5, 22, 220, 1600, 8200], "earlier_cycles_that_did_grow_where_the_last_doesn't,_if_ten_or_more": {"100 °C": 28}, "C left in broken ligands by its first dose": [6.7, 5.9, 7.4, 13, 13, 8.8, 6.8], "at_100_°C_where_the_cycles_give_no_growth": {"left_on_each_nm2": {"O*": 11, "CH3C(O)O*": 6.4}, "most_limiting_step": "CH3C(O)O* → CH2C(O)O* + H*, in the dose and purge of CH3OH. Its barrier on the bare face is 1.30 eV. Made ten times faster both ways, it raises the growth a few cycles later from 0.00016 to 0.0081, the most of 6 tried that pile up no residue. Over the last 20 of 200 more cycles the mean growth is 0.15 with that haste, and 0.00028 without."}}, "r²SCAN+rVV10": {"outcomes": {"50 to 100 °C": "no growth of Ir, with solid C favoured", "125 to 225 °C": "self-limited growth, with solid C favoured", "250 to 325 °C": "self-limited growth", "350 to 650 °C": "unlimited growth, with solid C favoured"}, "°C": [100, 150, 200, 250, 300, 350, 400], "Ir in a cycle": [0, 0.33, 0.36, 2.2, 3.1, 2.1, 7.6], "Ir from the precursor alone, with no sink for its carbon": [0, 0.0058, 0, 0, 0.11, 0.95, 7.5], "Ir from the precursor alone, if its residues can form solids, and its carbon graphite, with no barrier": [0, 0.021, 0.37, 4.4, 47, 370, 2200], "C left in broken ligands by its first dose": [7.5, 6.3, 5.0, 8.2, 10, 9.7, 8.7], "at_100_°C_where_the_cycles_give_no_growth": {"left_on_each_nm2": {"O*": 11, "CH3C(O)O*": 6.0, "CH3C(C)O*": 0.34}, "most_limiting_step": "CH3C(O)O* → CH2C(O)O* + H*, in the dose and purge of CH3OH. Its barrier on the bare face is 1.21 eV. Made ten times faster both ways, it raises the growth a few cycles later from 0.0023 to 0.058, the most of 28 tried that pile up no residue. Over the last 20 of 200 more cycles the mean growth is 0.14 with that haste, and 0.0023 without."}}, "optB88-vdW": {"outcomes": {"50 to 150 °C": "no growth of Ir, with solid C favoured", "175 to 225 °C": "self-limited growth, with solid C favoured", "250 to 300 °C": "self-limited growth", "325 to 475 °C": "unlimited growth, with solid C favoured", "500 to 650 °C": "etching"}, "°C": [100, 150, 200, 250, 300, 350, 400], "Ir in a cycle": [0, 0.042, 1.3, 1.9, 2.1, 3.1, 6.2], "Ir from the precursor alone, with no sink for its carbon": [0, 0.008, 0, 0.0073, 0.21, 1.9, 8.3], "Ir from the precursor alone, if its residues can form solids, and its carbon graphite, with no barrier": [0, 0.12, 2.1, 33, 340, 2400, 12000], "earlier_cycles_that_did_grow_where_the_last_doesn't,_if_ten_or_more": {"125 °C": 12, "150 °C": 18}, "C left in broken ligands by its first dose": [7.3, 6.3, 11, 16, 16, 12, 5.7], "at_150_°C_where_the_cycles_give_no_growth": {"left_on_each_nm2": {"CH3C(O)O*": 6.3, "O*": 4.2, "CH*": 0.063}, "most_limiting_step": "CH3C(O)O* → CH2C(O)O* + H*, in the dose and purge of O2. Its barrier on the bare face is 1.42 eV. Made ten times faster both ways, it raises the growth a few cycles later from 0.042 to 0.28, the most of 39 tried that pile up no residue. Over the last 20 of 200 more cycles the mean growth is 0.3 with that haste, and 0.042 without."}}, "RPBE": {"outcomes": {"50 to 275 °C": "etching, with solid C favoured", "300 to 650 °C": "etching"}, "°C": [100, 150, 200, 250, 300, 350, 400], "Ir in a cycle": [-40, -280, -1300, -4600, -12000, -26000, -49000], "Ir from the precursor alone, with no sink for its carbon": [0, 0, 0, 0, 0, 0, 0], "Ir from the precursor alone, if its residues can form solids, and its carbon graphite, with no barrier": [0, 0.0072, 0.036, 0.32, 0.53, 0.47, 0.38], "C left in broken ligands by its first dose": [0, 0.23, 0.91, 0.76, 0.98, 0.93, 0.73]}, "rev-vdW-DF2, if every adsorbate crowds every other": {"50 to 250 °C": "no growth of Ir, with solid C favoured", "275 to 300 °C": "self-limited growth, with solid C favoured", "325 to 400 °C": "unlimited growth, with solid C favoured", "425 °C": "no growth of Ir", "450 to 650 °C": "etching"}}, "one_simulated_cycle": {"about": "Cycle 3 of rev-vdW-DF2's simulation at 250 °C, on each nm². Only the largest amounts are given.", "doses": [{"dose": "Ir(acac)(CO)2", "gases_given_off_less_taken_up": {"CO(g)": 15, "H2(g)": 5.1, "Ir(acac)(CO)2(g)": -3.2}, "left_after_its_purge": {"CH*": 3.9, "CH3C(C)O*": 2.8, "CCO*": 0.17, "CH2C*": 0.14, "CHC*": 0.14, "C*": 0.051}}, {"dose": "O2", "gases_given_off_less_taken_up": {"O2(g)": -20, "CO2(g)": 13, "H2O(g)": 6.3, "H2(g)": 0.0064}, "left_after_its_purge": {"O*": 11}}, {"dose": "CH3OH", "gases_given_off_less_taken_up": {"H2(g)": 110, "CH3OH(g)": -59, "CO(g)": 42, "CO2(g)": 6.6, "H2O(g)": 4.8, "HCHO(g)": 4.8}, "left_after_its_purge": {"CO*": 5.0, "CH*": 0.41, "C*": 0.28}}]}, "simulated_window_up_to_400_°C": {"rev-vdW-DF2": "175 to 300 °C", "r²SCAN+rVV10": "250 to 325 °C", "optB88-vdW": "250 to 300 °C", "RPBE": "none", "agreement": "The functionals disagree on whether there is one.", "rev-vdW-DF2, if every adsorbate crowds every other": "none", "rev-vdW-DF2, if the steps whose tops weren't found have no barrier": "175 to 300 °C", "what the precursor's own deposition leaves of each window if its carbon can also become graphite with no barrier": {"rev-vdW-DF2": "none", "r²SCAN+rVV10": "none", "optB88-vdW": "none"}, "caveat": "Within rev-vdW-DF2's window, a long dose of the precursor by itself favours solid C. It might go on decomposing on that solid, which the model can't show, so a real window may end far lower.", "solids_within_a_cycle": "At 250 °C rev-vdW-DF2 favours solid C after Ir(acac)(CO)2, by 1.07 eV an atom; and IrO2 after O2, by 0.46 eV an atom; and C after CH3OH, by 0.64 eV an atom. The model keeps such atoms on top, for another dose to remove, so a real film may be less pure, or that solid.", "self-limited growth, without the window's other conditions": {"rev-vdW-DF2": "125 to 300 °C", "r²SCAN+rVV10": "125 to 325 °C", "optB88-vdW": "175 to 300 °C", "RPBE": "none"}}}